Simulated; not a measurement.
{"material": "amorphous Si₉₅H₅ at 2.243 g/cm³", "family": "covalent amorphous films", "design": {"base": "Si", "second": "H", "second_percent": 5, "third": null, "third_percent": 0, "fourth": null, "fourth_percent": 0, "packing": 97}, "nominal_atomic_percent": {"H": 5.0, "Si": 95.0}, "method": "One cell of this glass, which learned potentials quenched from the melt and DFT then relaxed. One cell's values scatter about the glass's. Springs hindered gas molecules from forming while it was hot, and where there is Si they also hinder any O from bonding to C or H. The density is an input. So fast a quench leaves far more dangling bonds than a real film has, and the composition may really crystallise or unmix. VASP then calculated the cells in r²SCAN+rVV10 at one k-point, without spin. A cell counts as relaxed if no force is over 0.15 eV/Å. A learned potential proposes how the ions follow a strain or a field, and directions in which it slides are pinned. That can leave one cell's modulus a fifth too high. The moduli are Voigt's averages, an upper bound. Neighbours are counted within 0.4 Å of the sum of their covalent radii but not across four-membered rings, and their means are over the atoms other than hydrogen. The mean bond length averages each kind of bond's median, and leaves out bonds to hydrogen. The formation energy is from the elements' crystals and molecules, whose runs had their own cutoff and k-meshes, with no correction. The electrons' responses are plain r²SCAN's. The spectrum is of independent electrons on a finer mesh, with the empty bands raised by HSE06's shift. The index is at 633 nm, from ε∞ in a finite field, with that spectrum's dispersion. A defect's absorption can pull a cell's index below √ε∞.", "check_against_measurements": {"summary": "Against measurements on deposited films, at their measured densities, this method's mean error, and its root-mean-square error in a change, were: Young's modulus 15% high and 31% (9 cases, and 4 with no value); index 31% high and 76% (10 cases, and 7 with no value); dielectric constant κ 4% low and 23% (13 cases, and 1 with no value). Over amorphous materials of all sorts, they were 1% high and 2% for 50 bond lengths, and 1% high and 13% for 53 coordination numbers. The index did no better than predicting no change. No formation energy or thermal conductivity was compared.", "properties": {"Young's modulus": {"bar": "missed, with an error in a change of 31%, against a bar of 22% and 143% for predicting no change", "least_change_taken_as_resolved": "37%"}, "dielectric constant κ": {"bar": "missed, with an error in a change of 23%, against a bar of 15% and 40% for predicting no change", "least_change_taken_as_resolved": "27%"}, "mean bond length": {"bar": "missed, with an error in a change of 2.7% among films, against a bar of 2% and 22% for predicting no change", "least_change_taken_as_resolved": "4%"}, "mean coordination number": {"bar": "missed, with an error in a change of 13% (15% among films), against a bar of 10% and 69% for predicting no change", "least_change_taken_as_resolved": "17%"}}, "failed": {"refractive index": "an error in a change of 76%, against a bar of 3.5% and 18% for predicting no change"}}, "atoms_in_the_cell": {"H": 6, "Si": 99}, "density_g_per_cm3": 2.243, "youngs_modulus_gpa": 108.236, "mean_coordination": 3.939, "mean_bond_length_angstrom": 2.364, "formation_energy_ev_per_atom": 0.265, "pressure_gpa": -1.132, "bulk_modulus_gpa": 67.402, "shear_modulus_gpa": 43.914, "failures": [], "structure_from_the_learned_potential": {"cubic_cell_side_angstrom": 12.73, "positions_angstrom": {"H": [[7.089, 12.336, 9.747], [8.115, 10.043, 4.65], [4.967, 11.976, 12.523], [11.458, 10.797, 3.925], [9.972, 9.567, 12.628], [9.748, 6.325, 8.73]], "Si": [[2.952, 4.002, 2.69], [7.177, 7.262, 3.707], [10.385, 5.187, 4.12], [3.849, 9.203, 0.465], [12.71, 6.431, 7.671], [2.633, 2.811, 4.672], [3.053, 2.15, 1.21], [1.77, 10.713, 8.608], [10.61, 9.471, 8.084], [6.297, 8.96, 6.969], [4.6, 10.524, 3.99], [0.574, 2.065, 3.675], [12.32, 4.171, 3.3], [6.543, 2.328, 4.75], [10.671, 7.301, 10.933], [8.401, 5.333, 2.946], [2.495, 11.463, 3.402], [0.584, 3.36, 9.535], [10.041, 8.176, 6.192], [11.763, 11.694, 5.297], [4.541, 10.383, 6.289], [0.093, 7.312, 9.887], [0.419, 5.813, 0.464], [1.967, 12.722, 7.31], [0.776, 1.66, 1.256], [3.782, 7.302, 11.849], [9.771, 1.228, 3.145], [1.015, 1.112, 9.114], [0.707, 7.561, 4.043], [1.774, 6.248, 11.276], [2.167, 10.746, 12.711], [5.227, 6.977, 7.712], [9.636, 5.157, 11.048], [4.839, 6.789, 3.93], [11.483, 1.225, 4.787], [4.394, 1.329, 4.825], [10.024, 3.009, 1.338], [5.534, 10.589, 12.374], [1.25, 5.673, 2.665], [4.743, 1.342, 8.812], [11.074, 3.436, 10.364], [9.62, 10.495, 11.508], [7.796, 0.368, 4.423], [8.086, 1.345, 11.906], [4.065, 0.395, 2.642], [11.395, 2.795, 6.615], [8.204, 1.641, 7.987], [7.873, 8.467, 1.808], [2.317, 9.677, 6.622], [2.589, 4.185, 10.365], [10.499, 11.611, 7.255], [4.279, 0.03, 6.842], [3.714, 2.623, 11.731], [6.906, 1.097, 9.833], [4.148, 3.649, 8.464], [3.617, 6.342, 6.06], [2.762, 4.152, 6.582], [6.172, 11.959, 2.993], [3.102, 11.128, 10.497], [10.425, 12.366, 1.544], [1.324, 11.485, 5.449], [11.088, 7.443, 4.198], [7.943, 8.729, 5.352], [11.616, 7.603, 0.368], [6.779, 3.633, 2.815], [0.528, 4.178, 7.37], [10.429, 1.905, 11.995], [1.67, 9.252, 2.754], [3.081, 0.743, 10.336], [5.238, 5.868, 0.257], [5.78, 3.955, 11.754], [7.246, 7.4, 10.533], [12.276, 3.669, 0.997], [7.354, 5.055, 10.154], [3.957, 8.634, 2.761], [7.521, 3.457, 6.613], [7.33, 6.958, 0.1], [9.715, 4.343, 6.175], [11.563, 0.087, 9.042], [10.224, 8.327, 2.195], [11.686, 11.374, 10.892], [5.026, 7.91, 9.919], [0.338, 9.504, 0.823], [5.306, 10.242, 10.053], [10.342, 6.232, 7.355], [12.594, 9.653, 9.442], [8.947, 9.018, 9.801], [10.406, 2.052, 8.614], [8.221, 12.271, 6.866], [1.572, 7.506, 6.198], [12.006, 0.279, 12.681], [4.95, 5.045, 2.434], [11.342, 10.366, 2.214], [7.219, 10.442, 8.516], [7.265, 3.053, 0.559], [8.723, 4.947, 0.562], [7.132, 10.662, 1.304], [8.58, 12.024, 0.165], [6.219, 4.832, 8.077]]}}, "structure_relaxed_by_dft": {"cubic_cell_side_angstrom": 12.73, "positions_angstrom": {"H": [[7.128, 12.311, 9.743], [8.153, 10.035, 4.624], [4.996, 12.019, 12.516], [11.377, 10.822, 3.972], [10.008, 9.574, 12.693], [9.725, 6.306, 8.759]], "Si": [[2.973, 4.01, 2.68], [7.193, 7.224, 3.736], [10.427, 5.2, 4.163], [3.891, 9.202, 0.474], [12.695, 6.426, 7.668], [2.665, 2.809, 4.663], [3.06, 2.164, 1.183], [1.762, 10.72, 8.594], [10.608, 9.473, 8.117], [6.29, 8.979, 6.955], [4.571, 10.572, 3.975], [0.612, 2.062, 3.681], [12.443, 4.225, 3.518], [6.538, 2.359, 4.744], [10.671, 7.294, 10.967], [8.45, 5.295, 2.945], [2.482, 11.544, 3.395], [0.56, 3.371, 9.506], [10.044, 8.172, 6.226], [11.763, 11.704, 5.273], [4.542, 10.39, 6.268], [0.089, 7.298, 9.893], [0.424, 5.781, 0.503], [1.952, 0.008, 7.303], [0.78, 1.669, 1.256], [3.771, 7.313, 11.851], [9.783, 1.236, 3.124], [0.999, 1.125, 9.097], [0.735, 7.629, 4.034], [1.765, 6.253, 11.293], [2.161, 10.658, 12.658], [5.221, 6.995, 7.721], [9.638, 5.138, 11.057], [4.837, 6.802, 3.946], [11.494, 1.245, 4.77], [4.417, 1.326, 4.825], [10.095, 2.942, 1.276], [5.545, 10.621, 12.354], [1.294, 5.718, 2.696], [4.712, 1.34, 8.829], [11.064, 3.413, 10.353], [9.635, 10.456, 11.521], [7.786, 0.392, 4.374], [8.085, 1.309, 11.92], [4.085, 0.423, 2.613], [11.376, 2.787, 6.605], [8.179, 1.647, 7.988], [7.846, 8.426, 1.818], [2.327, 9.678, 6.616], [2.557, 4.208, 10.344], [10.485, 11.595, 7.218], [4.275, 0.032, 6.837], [3.686, 2.642, 11.696], [6.891, 1.075, 9.843], [4.129, 3.656, 8.461], [3.606, 6.35, 6.073], [2.75, 4.148, 6.57], [6.162, 11.973, 2.966], [3.101, 11.123, 10.478], [10.459, 12.385, 1.516], [1.328, 11.5, 5.434], [11.106, 7.465, 4.231], [7.957, 8.731, 5.35], [11.605, 7.554, 0.414], [6.794, 3.628, 2.79], [0.502, 4.175, 7.332], [10.427, 1.838, 11.956], [1.691, 9.333, 2.773], [3.036, 0.737, 10.349], [5.213, 5.853, 0.251], [5.744, 3.944, 11.745], [7.245, 7.408, 10.514], [12.309, 3.692, 1.238], [7.352, 5.043, 10.163], [3.967, 8.662, 2.775], [7.498, 3.474, 6.619], [7.3, 6.936, 0.078], [9.691, 4.341, 6.188], [11.574, 0.07, 9.01], [10.198, 8.272, 2.214], [11.674, 11.355, 10.864], [5.027, 7.93, 9.922], [0.374, 9.432, 0.812], [5.303, 10.267, 10.039], [10.319, 6.221, 7.385], [12.6, 9.64, 9.444], [8.908, 9.057, 9.787], [10.396, 2.028, 8.6], [8.213, 12.288, 6.831], [1.554, 7.518, 6.204], [12.058, 0.261, 12.642], [4.969, 5.062, 2.433], [11.304, 10.323, 2.101], [7.186, 10.487, 8.497], [7.224, 3.033, 0.537], [8.705, 4.886, 0.569], [7.126, 10.635, 1.31], [8.586, 11.981, 0.17], [6.208, 4.845, 8.089]]}}, "run_times": ["melt and quenches on learned NEPs in LAMMPS, and an anneal on PET-MAD-S 1.6, 6 runs (101 to 106 atoms): 3,611 to 3,766 s each on 4 vCPUs (AMD EPYC).", "r²SCAN+rVV10 relaxation in VASP, 6 runs (101 to 106 atoms): 217 to 661 s each on 16 vCPUs (AMD EPYC, Intel Xeon).", "r²SCAN response to a field in VASP, 3 runs (102 to 106 atoms): 1,251 to 1,571 s each on 16 vCPUs (AMD EPYC).", "r²SCAN+rVV10 force constants in VASP, 3 runs (102 to 106 atoms): 443 to 497 s each on 16 vCPUs (AMD EPYC).", "r²SCAN+rVV10 elastic constants in VASP, 6 runs (101 to 106 atoms): 326 to 1,374 s each on 16 vCPUs (AMD EPYC, Intel Xeon).", "HSE06 levels in VASP, 4 runs (101 to 106 atoms): 70 to 93 s each on 16 vCPUs (AMD EPYC).", "r²SCAN optical spectrum in VASP, 4 runs (101 to 106 atoms): 252 to 447 s each on 16 vCPUs (AMD EPYC, Intel Xeon).", "r²SCAN response to a field in VASP, with no result: 52 s on 16 vCPUs (Intel Xeon)."]}